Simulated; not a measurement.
{"formula": "K2YIO6", "space_group": "Fm-3m", "property": "electric field gradients and quadrupole couplings", "method": {"name": "r²SCAN", "program": "dft", "known_error": "In our tests on 74 crystals, 83 quadrupole couplings of various elements lay typically 10% from the measured ones, and within 25% four times in five, though small ones can be far off."}, "notes": ["The gradients are for atoms at rest. Vzz is the tensor's principal value of largest size. A coupling is the size of eQVzz/h, for the isotope's tabulated quadrupole moment Q (Stone, IAEA, INDC(NDS)-0833, 2021).", "Spin–orbit coupling is left out, which can move the gradients at and beside I. In our tests it moved some heavy elements' by next to nothing, and Bi's in Bi₂Se₃ by over half.", "The remaining notes are on the crystal's structure and ground state.", "The gap in r²SCAN is typically 20 to 30% too narrow, by our tests."], "values": {"sites": {"K": {"Vzz_1e21_V_per_m2": 0.0}, "Y": {"Vzz_1e21_V_per_m2": 0.0}, "I": {"Vzz_1e21_V_per_m2": 0.0}, "O": {"Vzz_1e21_V_per_m2": 14.5, "asymmetry": 0.0, "Vzz_axis": "along ⟨100⟩ (towards a neighbouring I)", "isotope": "17O", "quadrupole_coupling_size_MHz": 8.98, "highest_NQR_line_MHz": 2.69}}}, "structure": {"cell": {"a": 8.226}, "sites": [["K", "8c", 0.25, 0.25, 0.25], ["Y", "4a", 0, 0, 0], ["I", "4b", 0.5, 0.5, 0.5], ["O", "24e", 0.2717, 0, 0]], "relaxed_in": "r²SCAN", "starting_structure": "a guess, made by putting other elements into another crystal's structure, and relaxing or resizing it with learned potentials"}, "ground_state": {"method": "r²SCAN", "program": "dft", "energy_above_hull_meV_per_atom": 0, "magnetic_order": "none"}, "notes_on_the_results": {"notes": ["Among the atoms of O, Vzz lies along 3 different directions.", "By Löwdin's projections, O's p orbital along the axis of Vzz holds 1.44 electrons, and the two across it 1.84 each on average. These counts move charge from anions to cations, so they compare only between sites with like neighbours, and to about 0.03 electron. In our tests such counts followed large changes of a gradient, but not always those of about 10%."]}, "run_times": {"this_property": ["r²SCAN single point with electric field gradients (10 atoms, 7×7×7 k-mesh): 8 s on 4 vCPUs (Intel Xeon).", "r²SCAN single point (10 atoms, 7×7×7 k-mesh): 9 s on 4 vCPUs (Intel Xeon).", "Together these used 68 vCPU-seconds."]}}